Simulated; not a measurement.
{"formula": "Ag3OF", "space_group": "P2_1/c", "property": "effective masses", "method": {"name": "r²SCAN without spin–orbit coupling or phonons, as the bare bands' conductivity masses, averaged over each edge's carriers at 300 K", "program": "The DFT code and BoltzTraP2 26.3.1"}, "notes": ["A carrier's mass is the harmonic mean over directions.", "The distance to the next band is the least at one k-point, among the states within 0.1 eV of the edge.", "Coordinates of k are in the reciprocal axes of the conventional cell.", "The remaining notes are on the crystal's structure and ground state.", "r²SCAN puts Cu's and Ag's filled d levels too high, so such a compound's gap is typically 0.8 to 1.5 eV too narrow, and can close."], "caution": "Some of these results are doubtful; see the notes after them.", "structure": {"cell": {"a": 5.654, "b": 5.615, "c": 10.203, "beta": 112.08}, "sites": [["Ag", "4e", 0.041, 0.0086, 0.2608], ["Ag", "4e", 0.2001, 0.1555, 0.0107], ["Ag", "4e", 0.3229, 0.6722, 0.1404], ["O", "4e", 0.2563, 0.2117, 0.7279], ["F", "4e", 0.3824, 0.7513, 0.9375]], "relaxed_in": "r²SCAN", "starting_structure": "a calculated one from the Alexandria database"}, "values": {"electron_mass_mₑ": 1.1, "electron_masses_by_direction_mₑ": {"along b": 0.77, "at 18° from c": 1.1, "at 18° from the normal to the bc plane": 2.0}, "electron_density_of_states_mass_mₑ": 1.4, "effective_density_of_conduction_states_at_300_K_per_cm3": 4.2e+19, "conduction_bottom_at": "Γ", "distance_to_the_next_conduction_band_eV": 0.43, "hole_mass_mₑ": 1.2, "hole_masses_by_direction_mₑ": {"along b": 0.48, "at 8° from a": 2.9, "at 8° from the normal to the ab plane": 14}, "hole_density_of_states_mass_mₑ": 3.3, "effective_density_of_valence_states_at_300_K_per_cm3": 1.5e+20, "valence_top_at": "near k = (0.43, 0, −0.56)", "distance_to_the_next_valence_band_eV": 0.0}, "ground_state": {"method": "r²SCAN", "program": "dft", "energy_above_hull_meV_per_atom": 64, "magnetic_order": "none"}, "notes_on_the_results": {"notes": ["The gap of these bands, 0.30 eV, is well under HSE06's with spin–orbit coupling, 0.94, so their edges may be other states than the real ones, or have other shapes."], "on_the_method": {"known_error": "These bands' gap is far from HSE06's, which our tests don't cover, and a light band's mass can then be off by a factor of two or more."}}, "run_times": {"this_property": ["r²SCAN single point with band energies, 6 runs (20 atoms, 90 k-points): from 20 s (bands at 57 k-points) to 45 s (bands at 252 k-points) on 16 vCPUs, summing to 2.9 min.", "r²SCAN single point with band energies (20 atoms, 90 k-points, bands at 1 k-point): 44 s on 4 vCPUs (Intel Xeon).", "BoltzTraP2, band interpolation and Boltzmann transport (20 atoms, 6 bands, 698 irreducible k-points): 25 s on 4 vCPUs (Intel Xeon).", "Together these used 51 vCPU-minutes."]}}